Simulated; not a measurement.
{"material": "amorphous Si₈₉B₁₁ oxynitride with 10% N", "nominal_atomic_percent": {"B": 3.86, "N": 6.49, "O": 58.45, "Si": 31.2}, "how_its_cells_were_made": "The learned potential PET-MAD-S 1.6 cooled 6 melts of about 98 atoms (starting temperature 4200 to 4500 K) at 120 K/ps, with its pressure corrected to DFT's, to 45% of their starting temperature, and then to 300 K in a few ps. VASP, in r²SCAN+rVV10 without spin, then relaxed each glass's atoms and volume at 0 K. Springs kept the hot anions from pairing. So fast a quench leaves more disorder than a real glass has, and the composition may really crystallise or unmix.", "cell": "Number 4 of 6. One cell's values scatter about the glass's.", "atoms_in_the_cell": {"B": 4, "N": 6, "O": 57, "Si": 30}, "structure": {"method": "A learned potential's quench, last relaxed in r²SCAN+rVV10 by our DFT code.", "cubic_cell_side_angstrom": 11.335, "positions_angstrom": {"B": [[5.47, 3.53, 0.75], [1.65, 8.38, 8.43], [3.81, 2.14, 11.31], [3.61, 0.58, 9.68]], "N": [[9.9, 7.05, 6.44], [0.43, 10.29, 4.38], [9.25, 4.53, 5.56], [11.05, 0.09, 9.52], [6.71, 10.92, 3.99], [8.2, 2.28, 4.13]], "O": [[2.18, 7.27, 0.2], [2.87, 10.7, 5.25], [3.53, 8.43, 6.62], [4.49, 8.25, 10.66], [3.12, 1.19, 0.66], [1.23, 8.72, 2.31], [0.07, 3.57, 4.02], [2.46, 7.42, 8.95], [10.67, 6.13, 4.05], [2.41, 0.71, 9.05], [10.06, 8.83, 8.76], [6.45, 4.31, 4.63], [9.3, 11.21, 4.49], [1.64, 9.61, 9.0], [6.61, 1.55, 8.68], [1.93, 2.57, 2.58], [10.17, 9.69, 6.44], [5.56, 7.08, 5.68], [10.31, 2.76, 9.83], [8.48, 11.0, 8.64], [2.85, 4.38, 7.69], [9.79, 8.61, 4.07], [10.47, 10.25, 1.9], [0.97, 11.24, 7.0], [9.23, 9.85, 10.92], [9.61, 0.93, 0.32], [1.29, 1.43, 4.92], [7.98, 6.93, 4.62], [5.16, 10.4, 6.28], [8.08, 4.82, 3.0], [0.81, 8.06, 7.4], [0.69, 1.83, 0.25], [3.76, 7.72, 2.14], [4.12, 3.31, 0.58], [1.41, 0.07, 2.18], [2.94, 9.75, 0.71], [5.24, 3.86, 8.81], [9.73, 4.76, 8.15], [3.73, 5.61, 10.11], [0.65, 4.95, 6.14], [8.97, 2.11, 7.66], [4.66, 6.26, 7.86], [6.32, 2.98, 11.15], [7.93, 10.76, 1.69], [2.56, 3.64, 5.01], [7.45, 0.33, 6.3], [5.45, 10.38, 1.08], [7.31, 8.93, 6.1], [7.81, 3.72, 9.34], [4.48, 8.87, 4.22], [6.4, 8.62, 2.58], [3.08, 6.06, 5.72], [4.19, 1.8, 10.05], [5.85, 4.18, 1.86], [5.59, 6.34, 3.18], [4.25, 10.76, 9.99], [7.57, 6.23, 7.12]], "Si": [[3.96, 9.58, 5.57], [6.44, 4.98, 3.12], [2.27, 4.73, 6.19], [4.18, 6.94, 6.49], [10.2, 9.95, 4.86], [9.24, 3.34, 8.75], [4.38, 9.8, 11.29], [6.39, 2.97, 9.52], [0.56, 10.15, 2.67], [5.06, 7.84, 3.07], [7.97, 0.76, 4.42], [9.71, 10.27, 9.43], [8.07, 3.88, 4.4], [1.16, 11.1, 8.61], [9.6, 7.15, 4.71], [2.49, 8.34, 1.38], [10.56, 8.36, 7.28], [6.56, 10.21, 2.34], [7.12, 7.29, 5.94], [1.38, 11.26, 5.42], [4.08, 4.96, 8.64], [10.86, 4.76, 4.95], [3.27, 7.16, 10.33], [9.32, 10.78, 0.91], [6.62, 10.33, 5.63], [1.49, 2.8, 4.12], [10.78, 1.43, 10.64], [7.87, 0.93, 7.85], [1.73, 1.44, 1.44], [9.08, 5.59, 6.91]]}}, "density": {"method": "The volume that VASP's r²SCAN+rVV10 gave after the learned potential's quench.", "known_error": "It was 4% from the measured density (root mean square) in 45 oxide glasses and dense films.", "caution": "Some of these results are doubtful; see the notes after them.", "g_per_cm3": 2.15, "notes_on_the_results": {"caution": ["In this cell, 9.7% of the volume lies over 2.2 Å from any atom, where another cell of this glass has 2%. Such holes can put the density, the conductivity and the dielectric constants far under a dense film's."]}}, "thermal_conductivity": {"method": "Calculated by the harmonic theory of Allen and Feldman, in r²SCAN+rVV10 without spin, by our plane-wave PAW DFT code. That relaxed the cell's atoms again at its volume, to 0.003 eV/Å, and found its force constants by perturbation theory, at 500 eV and Γ. They were interpolated to 4×4×4 wavevectors, with the long-ranged forces of the Born charges. A mode's diffusivity sums its couplings to the others by the heat flux, and we gave that sum's delta function a Gaussian's standard deviation of 1.7 meV, which is four spacings of the lower half of the modes. The modes have Bose–Einstein statistics, and the structure is frozen at every temperature. Anharmonicity, the long free paths of sound waves, any electrons' heat and a film's interfaces are left out.", "known_error": "It usually reads low, and it failed its check on films. For about 55 bulk oxide glasses at room temperature, it gave a median 0.8 of the measured value, and 0.65 to 1.1 for eight in ten. About a quarter of those were measured as diffusivities, which we multiplied by our own heat capacities. For 19 oxide and nitride films the median was 0.8 too, but that range was 0.5 to 1.6, and it predicted the changes between one laboratory's films no better than assuming none. In–Zn and In–Ga–Zn oxides read 0.45 to 0.75, and no oxide of Hf or Zr could be checked. Other temperatures are nearly unchecked, and the cold values can be much lower still, as Si₃N₄'s was at 100 K.", "at_300_k_w_per_m_k": 0.899, "along_x_y_and_z_at_300_k_w_per_m_k": [0.894, 0.969, 0.833], "by_temperature_w_per_m_k": {"100 K": 0.43, "150 K": 0.609, "200 K": 0.736, "250 K": 0.828, "300 K": 0.899, "400 K": 0.996, "500 K": 1.06, "600 K": 1.1}}, "dielectric_response": {"method": "Perturbation theory in r²SCAN+rVV10 by our DFT code, on a shifted 2×2×2 mesh, with the ions' part from the harmonic modes at Γ. One soft mode can dominate that part in a cell.", "known_error": "These weren't themselves checked against measurements. In 356 oxide cells both constants were a median 2% above those of a method in VASP, whose static constant erred by about 25% against measured oxides. That one was 1.6 to 1.8 times too high for five of nine films with much La or Zr, and only 0.4 to 0.6 of the four highest measured constants, those of Nb₂O₅, SrTa₂O₆, LaLuO₃ and a bismuth borate.", "electronic_dielectric_constant": 2.21, "static_dielectric_constant": 3.98, "mean_born_charges_e": {"B": 2.26, "N": -1.98, "O": -1.62, "Si": 3.17}}, "run_times": ["r²SCAN+rVV10 relaxation, perturbation theory with a field and Allen–Feldman sums in our DFT code (97 atoms): 461 s on 16 vCPUs (AMD EPYC)."]}